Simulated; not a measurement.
{"formula": "AgCu2NbSe4", "space_group": "P-42m", "property": "Seebeck coefficient against doping and temperature", "of": {"carriers": "electrons"}, "method": {"name": "Boltzmann equation at a constant relaxation time, on r²SCAN's bands with spin–orbit coupling and without rVV10", "program": "The DFT code and BoltzTraP2 26.3.1", "known_error": "In our only tests with gaps over 1 eV in r²SCAN, on three oxides and TiCoSb, whose gaps reach 2.2 eV, it fell short of all 14 measured coefficients, typically by a third."}, "notes": ["BoltzTraP2 interpolated the bands from 124 k-points that symmetry leaves distinct, and misses further points near the edges by about 1 meV.", "Each mass is that of one parabolic band with as many electrons and the same conductivity or Seebeck coefficient.", "The values without an axis are for grains of all orientations side by side.", "While one sign of carrier conducts, the coefficient depends on how the relaxation time changes with energy, and not on its length. The second set of values has scattering in proportion to the density of states, which in doped crystals missed measurements by more, nearly always falling short, and sometimes had the wrong sign.", "Doping only moves the Fermi level in the static crystal's bands, which is crude at 10²¹ per cm³. Phonon drag and polarons are left out, and whether the crystal can be so doped or so heated isn't calculated.", "The remaining notes are on the crystal's structure and ground state.", "r²SCAN+rVV10 puts Cu's and Ag's filled d levels too high, so such a compound's gap is typically 0.6 to 1.1 eV too narrow, and can close."], "values": {"net_doping_per_cm3": [1e+18, 1e+19, 1e+20, 1e+21], "seebeck_coefficient_microvolt_per_K": {"300 K": [-514, -318, -145, -70], "600 K": [-638, -441, -255, -110], "900 K": [-705, -510, -316, -143]}, "seebeck_coefficient_with_scattering_by_density_of_states_microvolt_per_K": {"300 K": [-456, -262, -89, -20], "600 K": [-546, -349, -160, -32], "900 K": [-608, -413, -220, -59]}, "seebeck_coefficient_by_axis_microvolt_per_K": {"a": {"300 K": [-514, -318, -144, -69], "600 K": [-636, -438, -252, -110], "900 K": [-704, -508, -315, -143]}, "c": {"300 K": [-513, -317, -147, -73], "600 K": [-644, -447, -261, -111], "900 K": [-708, -514, -320, -144]}}, "conductivity_over_relaxation_time_1e18_per_ohm_m_s": {"300 K": [0.024, 0.24, 2.4, 21], "600 K": [0.022, 0.22, 2.2, 18], "900 K": [0.018, 0.18, 1.8, 15]}, "conductivity_over_relaxation_time_by_axis_1e18_per_ohm_m_s": {"a": {"300 K": [0.027, 0.27, 2.7, 22], "600 K": [0.025, 0.25, 2.4, 20], "900 K": [0.02, 0.2, 2.0, 16]}, "c": {"300 K": [0.018, 0.18, 1.8, 18], "600 K": [0.017, 0.17, 1.7, 15], "900 K": [0.015, 0.15, 1.4, 12]}}, "undoped_seebeck_coefficient_microvolt_per_K": {"900 K": 161}, "undoped_seebeck_coefficient_with_scattering_by_density_of_states_microvolt_per_K": {"900 K": 136}, "undoped_seebeck_coefficient_by_axis_microvolt_per_K": {"a": {"900 K": 25}, "c": {"900 K": 389}}, "undoped_conductivity_over_relaxation_time_1e18_per_ohm_m_s": {"900 K": 0.0014}, "undoped_conductivity_over_relaxation_time_by_axis_1e18_per_ohm_m_s": {"a": {"900 K": 0.0013}, "c": {"900 K": 0.0015}}, "undoped_carriers_of_each_sign_per_cm3": {"900 K": 3.1e+16}, "fermi_level_above_the_conduction_band_bottom_eV": {"300 K": [-0.09, -0.03, 0.06, 0.22], "600 K": [-0.24, -0.12, 0.01, 0.2], "900 K": [-0.43, -0.25, -0.07, 0.16]}, "conductivity_mass_in_electron_masses": {"300 K": [1.2, 1.2, 1.2, 1.4], "600 K": [1.3, 1.3, 1.3, 1.5], "900 K": [1.5, 1.5, 1.6, 1.9]}, "seebeck_mass_in_electron_masses": {"300 K": [1.2, 1.2, 1.3, 2.4], "600 K": [1.5, 1.5, 1.6, 2.0], "900 K": [1.8, 1.8, 1.8, 1.9]}, "highest_power_factor_over_relaxation_time_1e10_W_per_m_K2_s": {"300 K": 10, "600 K": 23, "900 K": 31}, "doping_at_that_power_factor_per_cm3": {"300 K": 9e+20, "600 K": 7e+20, "900 K": 7e+20}, "seebeck_coefficient_at_that_power_factor_microvolt_per_K": {"300 K": -76, "600 K": -133, "900 K": -165}, "with_a_coefficient_of_at_least_100_microvolt_per_K": {"highest_power_factor_over_relaxation_time_1e10_W_per_m_K2_s": {"300 K": 7.1}, "doping_at_that_power_factor_per_cm3": {"300 K": 3e+20}, "seebeck_coefficient_at_that_power_factor_microvolt_per_K": {"300 K": -100}}, "gap_of_these_bands_eV": 1.4}, "structure": {"cell": {"a": 5.649, "c": 6.034}, "sites": [["Ag", "1a", 0, 0, 0], ["Cu", "2f", 0.5, 0, 0.5], ["Nb", "1c", 0, 0, 0.5], ["Se", "4n", 0.2566, 0.2566, 0.274]], "relaxed_in": "r²SCAN+rVV10", "starting_structure": "a calculated one, made by putting other elements into a structure from the Materials Project or the Crystallography Open Database and relaxing it with the learned potential PET-OMat"}, "ground_state": {"method": "r²SCAN+rVV10", "program": "dft", "energy_above_hull_meV_per_atom": 0, "magnetic_order": "none"}, "notes_on_the_results": {"notes": ["The bands have a gap of 1.40 eV, against a gap of 1.42 eV without spin–orbit coupling.", "Within 0.3 eV of their bottom, the conduction bands have minima at Z (one valley) and at X (2 valleys, 0.15 eV higher). Valleys with a barrier of under 15 meV between them count as one.", "The undoped values hang on the gap, and the coefficient above all on the assumption that electrons and holes have the same relaxation time. At 900 K they hold only for a perfect crystal, since a real one's defects can outnumber so few carriers. At 300 and 600 K the gap is too wide for the sums to give them.", "The highest power factor is sought among the dopings of 10¹⁷ to 10²¹ per cm³ that give the coefficient the carriers' own sign, and leave the Fermi level within 0.5 eV of the gap. At 300 K its coefficient is under 100 μV/K in size, so the carriers' own conduction of heat would leave a poor thermoelectric."]}, "run_times": {"this_property": ["r²SCAN single point, 2 runs (8 atoms): 7 s (48 k-points) and 19 s (192 k-points) on 4 vCPUs (AMD EPYC).", "r²SCAN single point with band energies, 2 runs (8 atoms, 48 k-points): 14 s (bands at 20 k-points) and 38 s (bands at 41 k-points) on 4 vCPUs.", "r²SCAN+SOC single point with band energies, 3 runs (8 atoms, 48 k-points): from 32 s (bands at 13 k-points) to 2.9 min (bands at 121 k-points) on 4 vCPUs, summing to 4.6 min.", "BoltzTraP2, band interpolation and Boltzmann transport (8 atoms, 20 bands, 124 irreducible k-points): 6 s on 4 vCPUs (AMD EPYC).", "BoltzTraP2, band interpolation and search for valleys (8 atoms, 20 bands, 124 irreducible k-points): 3 s on 4 vCPUs (AMD EPYC).", "Together these used 24 vCPU-minutes."]}}